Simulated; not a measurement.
{"formula": "C12H8B2Br2O2", "space_group": "P2_1/c", "property": "spin–orbit splittings at the band edges", "method": {"name": "r²SCAN with spin–orbit coupling", "program": "dft", "known_error": "In our tests on 11 semiconductors with no atom heavier than tellurium, r²SCAN's split-off energies were typically 5% under the measured ones (in Carrier and Wei, arXiv:cond-mat/0403409), while its gaps are usually too narrow, and its spin splittings have had only one test against measurement (Sakano et al., arXiv:1205.3005)."}, "notes": ["The bands, and so the gap, were made self-consistent with spin–orbit coupling, with no atom moved.", "The crystal has an inversion, which with time reversal keeps every level twofold, so no band's spins are split.", "Coordinates of k are in the reciprocal axes of the conventional cell.", "The remaining notes are on the crystal's structure and ground state.", "In a crystal of molecules, the gap in r²SCAN+rVV10 was typically 35 to 45% narrower than by G₀W₀ in our tests."], "values": {"r²SCAN_gap_without_the_coupling_eV": 2.77, "r²SCAN_gap_with_the_coupling_eV": 2.76, "valence_top_at": "near k = (0.08, 0, −0.33)", "conduction_bottom_at": "zone-boundary point k = (0.5, 0.5, −0.5)", "valence_spin_splitting_meV": 0, "valence_spin_splitting_coefficient_α_eV_Å": 0, "conduction_spin_splitting_meV": 0, "conduction_spin_splitting_coefficient_α_eV_Å": 0}, "structure": {"cell": {"a": 8.937, "b": 3.848, "c": 17.956, "beta": 112.75}, "sites": [["C", "4e", 0.0578, 0.1716, 0.4138], ["C", "4e", 0.1004, 0.0908, 0.3492], ["C", "4e", 0.1708, 0.1712, 0.9817], ["C", "4e", 0.2561, 0.1657, 0.3548], ["C", "4e", 0.3274, 0.094, 0.9869], ["C", "4e", 0.3751, 0.1801, 0.9224], ["H", "4e", 0.0134, 0.5304, 0.7955], ["H", "4e", 0.064, 0.6143, 0.0902], ["H", "4e", 0.1383, 0.1054, 0.0322], ["H", "4e", 0.4501, 0.6823, 0.164], ["B", "4e", 0.4444, 0.5991, 0.5646], ["O", "4e", 0.3755, 0.6949, 0.6171], ["Br", "4e", 0.2951, 0.0421, 0.2598]], "relaxed_in": "r²SCAN+rVV10", "starting_structure": "a measured one from the Crystallography Open Database"}, "ground_state": {"method": "r²SCAN+rVV10", "program": "dft", "energy_above_hull_meV_per_atom": 257, "magnetic_order": "none"}, "notes_on_the_results": {"notes": ["Without the coupling, neither edge is a threefold level that lies clear of the other bands, so no split-off energy is given."]}, "run_times": {"this_property": ["r²SCAN single point (52 atoms, 16 k-points): 17 s on 4 vCPUs (AMD EPYC).", "r²SCAN single point (52 atoms, 80 k-points): 15 s on 16 vCPUs (AMD EPYC).", "r²SCAN single point with band energies, 3 runs (52 atoms, 16 k-points): from 9 s (bands at 15 k-points) to 20 s (bands at 49 k-points) on 16 vCPUs (AMD EPYC), summing to 43 s.", "r²SCAN+SOC single point with band energies (52 atoms, 16 k-points, with a search for the band edges over many further k-points): 20 s on 16 vCPUs (AMD EPYC).", "Together these used 22 vCPU-minutes."]}}